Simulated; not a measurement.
{"formula": "La4IrPtAu2", "space_group": "P2/m", "property": "surface energy and work function", "of": {"face": "(0 0 1)", "terminations": ["half a plane of Au, with 2 La at 1.97 Å beneath it as cut", "half a plane of Au, with 2 La at 1.97 Å beneath it as cut"]}, "method": {"name": "r²SCAN on a slab", "program": "dft", "known_error": "In our r²SCAN tests, work functions were 0.2 eV too low on average and up to 0.7 (37 faces of 16 crystals), and five elements' mean surface energies within 21% of measurement; compounds' are untested."}, "notes": ["The surface stress is rough: in our test on one face of a metal, it went from 0.8 to 1.9 N/m with the mesh and the thickness.", "The cut leaves half of one plane on each side, and a face that ends in a whole plane can have very different values.", "The cut breaks 19.0 La–Au (3.13 to 3.19 Å) bonds per nm², for the two new faces together.", "The slab's two sides end in the same planes, but their atoms may lie differently, so its energy and stress are their means, and any pair of numbers has one for each.", "The slab is bare and stoichiometric. A learned potential (PET-OMat) chose its cut and starting positions, from which r²SCAN relaxed it, with its middle held. A reconstruction may have been missed, and no other thickness was tried.", "The values leave out spin–orbit coupling."], "structure": {"cell": {"a": 7.391, "b": 4.272, "c": 7.576, "beta": 109}, "sites": [["La", "2m", 0.2508, 0, 0.7741], ["La", "2n", 0.2348, 0.5, 0.2235], ["Ir", "1a", 0, 0, 0], ["Pt", "1e", 0.5, 0.5, 0], ["Au", "1f", 0, 0.5, 0.5], ["Au", "1g", 0.5, 0, 0.5]], "relaxed_in": "r²SCAN", "starting_structure": "a calculated one from the Alexandria database", "slab": {"atoms": 16, "thickness_A": 14.3, "surface_cell": {"a": 4.27, "b": 7.39, "gamma": 90.0}}}, "values": {"mean_surface_energy_J_per_m2": 0.8, "work_function_eV": [3.57, 3.53], "mean_tensile_surface_stress_averaged_over_directions_N_per_m": 0.2, "outer_atoms_move_out_from_slab_middle_A": [{"Au": -0.1}, {"Au": -0.03}]}, "ground_state": {"method": "r²SCAN", "program": "dft", "energy_above_hull_meV_per_atom": 32, "magnetic_order": "none"}, "notes_on_the_results": {"notes": ["Another cut of this face gives 0.86 J/m², as the mean of its two sides.", "Another cut of this face gives 0.8 J/m²."]}, "run_times": {"this_property": ["The learned potential PET-OMat, first guess at the structure, which DFT may not use (8 atoms): 13 s on 4 vCPUs (AMD EPYC).", "The learned potential PET-OMat, screening and relaxations of candidate slabs, 3 runs (at most 112 atoms): from 31 s (1 face) to 2.4 min (13 faces) on 16 vCPUs, summing to 3.6 min.", "r²SCAN relaxation in a fixed cell, 5 runs (cell with vacuum): from 46 s (16 atoms, 45 k-points, 4 steps) to 1.9 min (24 atoms, 45 k-points, 4 steps) on 16 vCPUs (Intel Xeon), summing to 7.4 min.", "r²SCAN single point, 9 runs: from 16 s (8 atoms, 1,001 k-points) to 2.0 min (24 atoms, 91 k-points, cell with vacuum) on 16 vCPUs, summing to 7.7 min.", "Together these used 5.0 vCPU-hours.", "These runs were for 5 cuts of its faces together."]}}